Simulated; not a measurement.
{"series": "Core levels after a step on hydroxylated wurtzite ZnO(0001), with 5.6 bridging OH per nm²: M(NMe₂)₄ binds at O–H and loses NMe₂ as HNMe₂", "what_changes": "the central atom M", "about": "These values are gathered from the members' own records, and the series may have further members that aren't given here. A pair of members is compared in the methods that have both. The methods disagree on it if two put it in opposite orders, each by more than any stated margin, and it's otherwise too close to tell if one is within that margin. Signs are counted likewise. A percentage is null where the mean size is within the margin. Agreement between methods doesn't show that they're right.", "quantities": [{"quantity": "N 1s binding energy from the clean face's vacuum level, in eV", "methods_and_checks": ["Plane-wave PAW DFT in VASP 6.6.1, as the difference of total energies with and without a core hole, corrected on a surface for the hole's periodic images. Each functional takes the same structure, which r²SCAN+rVV10 in our DFT code relaxed, mostly from a learned potential's proposal. Each element's binding energies are tied to one measured line, so the functionals' agreement on their size shows little, and it's their changes between members that test them. The runs have a frozen core, and on our test molecules r²SCAN's 2p shifts of Al, Si, P and S were on average 6 to 7% larger than all-electron PySCF's, by up to 0.6 eV, and some metals' were off by as large a share or more. A small shift whose initial- and final-state parts nearly cancel can be off by a larger one. A member with unlike atoms of an element gives the sort that its note names. Unless the quantity names an element, that atom can be of another element from one member to the next, as the one that binds comes first. Outside metals each face has its own zero, its vacuum level, so a change of binding energy between faces includes that of their potentials, and spectra wouldn't show it as it stands. Members can differ in their site and coverage, and their own records have the known errors."], "members": [{"member": "Hf", "note": "1s of N in C6H18HfN3, bonded to 2 C and Hf, and to Zn of the surface; its own record has a doubt; its sort is unchecked against measurements", "r²SCAN": 401.16, "HSE06": 401.17, "PBEsol": 401.35}, {"member": "Sn", "note": "1s of N in C6H18N3Sn, bonded to 2 C and Sn, and to Zn of the surface; the mean of 1 at 401.75 and 1 at 402.24 in r²SCAN; its own record has a doubt; its sort is unchecked against measurements", "r²SCAN": 402.0, "HSE06": 402.07, "PBEsol": 402.13}, {"member": "Zr", "note": "1s of N in C6H18N3Zr, bonded to 2 C and Zr, and to Zn of the surface; its own record has a doubt; its sort is unchecked against measurements", "r²SCAN": 400.89, "HSE06": 400.9, "PBEsol": 401.11}], "agreement": {"margin": 0.1, "all methods": {"on_each_member's_sign": {"agree": 3, "disagree": 0}, "on_each_pair's_order": {"agree": 3, "disagree": 0}}, "HSE06 against r²SCAN": {"on_each_member's_sign": {"agree": 3, "disagree": 0}, "on_each_pair's_order": {"agree": 3, "disagree": 0}, "mean_difference": 0.03, "mean_absolute_difference_as_percent_of_the_mean_size": 0.0, "mean_absolute_difference_in_changes_between_members_as_percent_of_their_mean_size": 5.4}, "PBEsol against r²SCAN": {"on_each_member's_sign": {"agree": 3, "disagree": 0}, "on_each_pair's_order": {"agree": 3, "disagree": 0}, "mean_difference": 0.18, "mean_absolute_difference_as_percent_of_the_mean_size": 0.0, "mean_absolute_difference_in_changes_between_members_as_percent_of_their_mean_size": 8.1}}}, {"quantity": "C 1s binding energy from the clean face's vacuum level, in eV", "methods_and_checks": ["Plane-wave PAW DFT in VASP 6.6.1, as the difference of total energies with and without a core hole, corrected on a surface for the hole's periodic images. Each functional takes the same structure, which r²SCAN+rVV10 in our DFT code relaxed, mostly from a learned potential's proposal. Each element's binding energies are tied to one measured line, so the functionals' agreement on their size shows little, and it's their changes between members that test them. The runs have a frozen core, and on our test molecules r²SCAN's 2p shifts of Al, Si, P and S were on average 6 to 7% larger than all-electron PySCF's, by up to 0.6 eV, and some metals' were off by as large a share or more. A small shift whose initial- and final-state parts nearly cancel can be off by a larger one. A member with unlike atoms of an element gives the sort that its note names. Unless the quantity names an element, that atom can be of another element from one member to the next, as the one that binds comes first. Outside metals each face has its own zero, its vacuum level, so a change of binding energy between faces includes that of their potentials, and spectra wouldn't show it as it stands. Members can differ in their site and coverage, and their own records have the known errors."], "members": [{"member": "Hf", "note": "1s of C in C6H18HfN3, bonded to 3 H and N; its own record has a doubt; its sort is unchecked against measurements", "r²SCAN": 288.98, "HSE06": 288.95, "PBEsol": 288.99}, {"member": "Sn", "note": "1s of C in C6H18N3Sn, bonded to 3 H and N; its own record has a doubt; its sort is unchecked against measurements", "r²SCAN": 288.83, "HSE06": 288.87, "PBEsol": 288.76}, {"member": "Zr", "note": "1s of C in C6H18N3Zr, bonded to 3 H and N; its own record has a doubt; its sort is unchecked against measurements", "r²SCAN": 288.64, "HSE06": 288.67, "PBEsol": 288.61}], "agreement": {"margin": 0.1, "all methods": {"on_each_member's_sign": {"agree": 3, "disagree": 0}, "on_each_pair's_order": {"agree": 2, "disagree": 0, "too_close_to_tell": 1}}, "HSE06 against r²SCAN": {"on_each_member's_sign": {"agree": 3, "disagree": 0}, "on_each_pair's_order": {"agree": 2, "disagree": 0, "too_close_to_tell": 1}, "mean_difference": 0.0133, "mean_absolute_difference_as_percent_of_the_mean_size": 0.0, "mean_absolute_difference_in_changes_between_members_as_percent_of_their_mean_size": 20.6}, "PBEsol against r²SCAN": {"on_each_member's_sign": {"agree": 3, "disagree": 0}, "on_each_pair's_order": {"agree": 3, "disagree": 0}, "mean_difference": -0.03, "mean_absolute_difference_as_percent_of_the_mean_size": 0.0, "mean_absolute_difference_in_changes_between_members_as_percent_of_their_mean_size": 23.5}}}, {"quantity": "shift from the substrate's own line, of a surface atom that the species has changed, in eV", "methods_and_checks": ["Plane-wave PAW DFT in VASP 6.6.1, as the difference of total energies with and without a core hole, corrected on a surface for the hole's periodic images. Each functional takes the same structure, which r²SCAN+rVV10 in our DFT code relaxed, mostly from a learned potential's proposal. Each element's binding energies are tied to one measured line, so the functionals' agreement on their size shows little, and it's their changes between members that test them. The runs have a frozen core, and on our test molecules r²SCAN's 2p shifts of Al, Si, P and S were on average 6 to 7% larger than all-electron PySCF's, by up to 0.6 eV, and some metals' were off by as large a share or more. A small shift whose initial- and final-state parts nearly cancel can be off by a larger one. A member with unlike atoms of an element gives the sort that its note names. Unless the quantity names an element, that atom can be of another element from one member to the next, as the one that binds comes first. Outside metals each face has its own zero, its vacuum level, so a change of binding energy between faces includes that of their potentials, and spectra wouldn't show it as it stands. Members can differ in their site and coverage, and their own records have the known errors."], "members": [{"member": "Hf", "note": "1s of surface O bonded to Zn, and to Hf of the species; its own record has a doubt; its sort is unchecked against measurements. Its polar slab has a field that, by a PBEsol test of one ending, lowers the top's lines against the substrate's own by roughly 0.2 eV, which can be most of a shift.", "r²SCAN": -0.92, "HSE06": -0.9, "PBEsol": -0.92}, {"member": "Sn", "note": "1s of surface O bonded to Zn, and to Sn of the species; its own record has a doubt; its sort is unchecked against measurements. Its polar slab has a field that, by a PBEsol test of one ending, lowers the top's lines against the substrate's own by roughly 0.2 eV, which can be most of a shift.", "r²SCAN": -0.97, "HSE06": -0.87, "PBEsol": -1.02}, {"member": "Zr", "note": "1s of surface O bonded to Zn, and to Zr of the species; its own record has a doubt; its sort is unchecked against measurements. Its polar slab has a field that, by a PBEsol test of one ending, lowers the top's lines against the substrate's own by roughly 0.2 eV, which can be most of a shift.", "r²SCAN": -0.74, "HSE06": -0.71, "PBEsol": -0.75}], "agreement": {"margin": 0.1, "all methods": {"on_each_member's_sign": {"agree": 3, "disagree": 0}, "on_each_pair's_order": {"agree": 2, "disagree": 0, "too_close_to_tell": 1}}, "HSE06 against r²SCAN": {"on_each_member's_sign": {"agree": 3, "disagree": 0}, "on_each_pair's_order": {"agree": 2, "disagree": 0, "too_close_to_tell": 1}, "mean_difference": 0.05, "mean_absolute_difference_as_percent_of_the_mean_size": 5.7, "mean_absolute_difference_in_changes_between_members_as_percent_of_their_mean_size": 34.8}, "PBEsol against r²SCAN": {"on_each_member's_sign": {"agree": 3, "disagree": 0}, "on_each_pair's_order": {"agree": 2, "disagree": 0, "too_close_to_tell": 1}, "mean_difference": -0.02, "mean_absolute_difference_as_percent_of_the_mean_size": 2.3, "mean_absolute_difference_in_changes_between_members_as_percent_of_their_mean_size": 21.7}}}]}